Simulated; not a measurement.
{"material": "ZrNI on BiBrTe", "family": "stacked monolayers of unlike semiconductors", "design": {"first": "BiBrTe", "second": "ZrNI"}, "what": "The band offsets of one monolayer on another. The barrier for an electron is the second sheet's conduction edge less the first's, and for a hole the first's valence edge less the second's. Where a sheet's two faces are of different elements, the one named last faces the other sheet. A polar sheet's free structure may be given either way up. No sheet's stability was tested. Structures are Cartesian, in Å.", "method": "The programs are VASP 6.6.1 (our patched build r9) and our DFT code, both without spin polarisation. Each free sheet is relaxed in r²SCAN+rVV10 in VASP, within its structure type, after a rough relaxation in PBEsol. Its band edges against the vacuum are from HSE06 in VASP, plus a shift by spin–orbit coupling. Its r²SCAN edges, which are given for comparison, are also VASP's, without the coupling. For BiBrTe, the spin–orbit shift is the difference between HSE06's bands with and without the coupling, in our DFT code. That sheet's bands are then interpolated onto a finer k-mesh, with the help of r²SCAN's bands with the coupling, also from our DFT code. The rise in the vacuum level across BiBrTe is from HSE06 in VASP, plus what the coupling adds to it in our DFT code's HSE06. For ZrNI, the spin–orbit shift is from r²SCAN in VASP. A slightly strained common cell gives the spacing, the binding and the dipole that joining makes, which is added to the offsets. The stack is relaxed in r²SCAN+rVV10 in VASP, with no dipole correction. Its binding and dipole are from single points in r²SCAN+rVV10 in our DFT code, with a dipole correction and without spin–orbit coupling. The common cell stands for a twisted or incommensurate stack, on which the spacing and binding depend. The sheets' mixing of states and screening of each other are left out, as are excitons, and an alloy is one ordered cell. The check against measurements used only VASP, with spin–orbit shifts from r²SCAN, so the steps in our DFT code are untested against measurement.", "check_against_measurements": {"summary": "No barrier for electrons was scored against a measurement in this family. Five between dichalcogenides of Mo, W or Pt were missed by 0.07 eV on average (Baranowski 2017, Li 2021, Catanzaro 2023, Zhao 2024, Zhang 2025). The one that was found for another sheet, from MoS₂ into BN, is converted from two measurements for holes that disagree (Xing 2020, Huberich 2026), and the calculation is 1.3 eV under their mean. The barrier for holes failed its check, mostly through doubtful measurements that it missed by up to 2.8 eV, as from WSe₂ into SnS₂ (Zribi 2019). It was 0.4 to 0.5 eV too small into BN from three dichalcogenides (Ulstrup 2019, Sushko 2020, Magorrian 2022), and 0.4 too large from MoSe₂ into PbI₂ (Xiao 2020). From WS₂ into GaS it is 0.97 eV, against 0.58 for stoichiometric GaS and 0.92 for a sulphur-poor film (Lu 2021). The least change below is a guess from those misses. No binding energy was checked.", "properties": {"barrier for electrons": {"bar": "unchecked", "least_change_taken_as_resolved": "0.6 eV"}}, "failed": {"barrier for holes": "an error in a change of 1.12 eV, against a bar of 0.35 and 1.07 for predicting no change, mostly through three doubtful measurements among nine"}}, "caution": "Some of these results are doubtful; see the notes after them.", "first": {"name": "BiBrTe", "formula": "BiTeBr", "structure_type": "octahedra, like CdI₂", "edges_against_the_facing_vacuum_eV": {"r2SCAN": {"valence": -5.971, "conduction": -3.974}, "HSE06": {"valence": -6.179, "conduction": -3.907}, "HSE06_with_spin_orbit_shift": {"valence": -5.849, "conduction": -4.624}}, "edges_in_this_cell's_zone": ["0.24 Å⁻¹ from Γ", "Γ"], "gap_eV": 1.226, "least_direct_gap_eV": 1.325, "vacuum_rise_from_far_to_facing_side_eV": -1.069, "before_relaxing": {"symbols": ["Br", "Bi", "Te"], "cell": [[4.0326, 0.0, 0.0], [-2.0163, 3.492334, 0.0], [0.0, 0.0, 17.483081]], "positions": [[0.0, 2.328223, 7.0], [0.0, 0.0, 8.591157], [2.0163, 1.164111, 10.483081]]}, "relaxed": {"symbols": ["Br", "Bi", "Te"], "cell": [[4.280194, 0.0, 0.0], [-2.140097, 3.706757, 0.0], [0.0, 0.0, 17.579722]], "positions": [[-0.0, 2.471171, 7.0], [-0.0, 0.0, 8.828595], [2.140097, 1.235586, 10.579722]]}}, "second": {"name": "ZrNI", "formula": "ZrNI", "structure_type": "like β-ZrNCl", "edges_against_the_facing_vacuum_eV": {"r2SCAN": {"valence": -5.432, "conduction": -4.397}, "HSE06": {"valence": -5.728, "conduction": -4.191}, "HSE06_with_spin_orbit_shift": {"valence": -5.343, "conduction": -4.175}}, "edges_in_this_cell's_zone": ["Γ", "K"], "gap_eV": 1.168, "least_direct_gap_eV": 2.398, "vacuum_rise_from_far_to_facing_side_eV": -0.0, "before_relaxing": {"symbols": ["I", "Zr", "N", "N", "Zr", "I"], "cell": [[3.62, 0.0, 0.0], [-1.81, 3.135012, 0.0], [0.0, 0.0, 21.206068]], "positions": [[1.81, 1.045004, 7.0], [0.0, 0.0, 9.303034], [-0.0, 2.090008, 9.753034], [0.0, 0.0, 11.453034], [-0.0, 2.090008, 11.903034], [1.81, 1.045004, 14.206068]]}, "relaxed": {"symbols": ["I", "Zr", "N", "N", "Zr", "I"], "cell": [[3.727446, 0.0, 0.0], [-1.863723, 3.228063, 0.0], [0.0, 0.0, 20.955264]], "positions": [[1.863723, 1.076021, 7.0], [0.0, -0.0, 9.203664], [0.0, 2.152042, 9.609057], [0.0, -0.0, 11.346207], [0.0, 2.152042, 11.7516], [1.863723, 1.076021, 13.955264]]}}, "alignment": "type II, with electrons in BiBrTe and holes in ZrNI, 0.78 eV apart", "barriers_from_first_into_second_eV": {"electron": 0.387, "hole": -0.444}, "stack": {"principal_strains": [[0.0028, 0.0028], [-0.0028, -0.0028]], "spacing_A": 3.779, "rigid_binding_meV_per_A2": 12.83, "rise_of_second_sheet_by_the_dipole_eV": -0.062, "before_relaxing": {"symbols": ["Br", "Bi", "Te", "Br", "Bi", "Te", "Br", "Bi", "Te", "I", "Zr", "N", "N", "Zr", "I", "I", "Zr", "N", "N", "Zr", "I", "I", "Zr", "N", "N", "Zr", "I", "I", "Zr", "N", "N", "Zr", "I"], "cell": [[7.434232, 0.0, 0.0], [3.717116, 6.438233, 0.0], [0.0, 0.0, 28.161986]], "positions": [[2.478077, 0.0, 7.0], [0.0, 0.0, 8.828595], [4.956155, 4.292156, 10.579722], [6.195193, 2.146078, 7.0], [3.717116, 2.146078, 8.828595], [4.956155, 0.0, 10.579722], [2.478077, 4.292156, 7.0], [7.434232, 4.292156, 8.828595], [1.239039, 2.146078, 10.579722], [2.168558, 1.243039, 21.161986], [2.168558, 3.389117, 18.958322], [4.027116, 2.316078, 18.552929], [2.168558, 3.389117, 16.815779], [4.027116, 2.316078, 16.410386], [2.168558, 1.243039, 14.206722], [5.885674, 1.243039, 21.161986], [5.885674, 3.389117, 18.958322], [7.744232, 2.316078, 18.552929], [5.885674, 3.389117, 16.815779], [7.744232, 2.316078, 16.410386], [5.885674, 1.243039, 14.206722], [4.027116, 4.462156, 21.161986], [0.31, 0.17, 18.958322], [5.885674, 5.535194, 18.552929], [0.31, 0.17, 16.815779], [5.885674, 5.535194, 16.410386], [4.027116, 4.462156, 14.206722], [7.744232, 4.462156, 21.161986], [4.027116, 0.17, 18.958322], [9.60279, 5.535194, 18.552929], [4.027116, 0.17, 16.815779], [9.60279, 5.535194, 16.410386], [7.744232, 4.462156, 14.206722]]}, "relaxed": {"symbols": ["Br", "Bi", "Te", "Br", "Bi", "Te", "Br", "Bi", "Te", "I", "Zr", "N", "N", "Zr", "I", "I", "Zr", "N", "N", "Zr", "I", "I", "Zr", "N", "N", "Zr", "I", "I", "Zr", "N", "N", "Zr", "I"], "cell": [[7.434232, 0.0, 0.0], [3.717116, 6.438233, 0.0], [0.0, 0.0, 28.318488]], "positions": [[2.477069, 0.002058, 7.000033], [-5.7e-05, 0.000603, 8.824959], [4.963102, 4.29139, 10.57064], [6.194391, 2.144274, 7.000176], [3.71751, 2.145851, 8.82434], [4.953961, -0.003023, 10.577734], [9.914743, 4.292402, 7.0], [7.434382, 4.292171, 8.824794], [1.234981, 2.150297, 10.575451], [2.168697, 1.243197, 21.318462], [2.167642, 3.388498, 19.115516], [4.026788, 2.315521, 18.707466], [2.167649, 3.388849, 16.967055], [4.026853, 2.316657, 16.562511], [2.172902, 1.239003, 14.355653], [5.885803, 1.243069, 21.318444], [5.885214, 3.388525, 19.115379], [7.743749, 2.315449, 18.707509], [5.886116, 3.389581, 16.966826], [7.744023, 2.316499, 16.561282], [5.889071, 1.247242, 14.35106], [4.027387, 4.462224, 21.318488], [0.309309, 0.169505, 19.115651], [5.885424, 5.534788, 18.707384], [0.31019, 0.17081, 16.967253], [5.88538, 5.535903, 16.562011], [4.020751, 4.463686, 14.362597], [7.744427, 4.462273, 21.318353], [4.026596, 0.169202, 19.115229], [9.602952, 5.534334, 18.707447], [4.028179, 0.169598, 16.966633], [9.603078, 5.535448, 16.561687], [7.743493, 4.461153, 14.344741]]}}, "notes_on_the_results": {"warnings": ["One barrier is too near zero for this method to settle the type of alignment.", "ZrNI isn't polar when free, but distorts in the stack. By our DFT code's single point on that sheet alone, the vacuum level then falls by 0.03 eV across it (3% of the smaller gap), from the first sheet's side to the second's. The dipole and the barriers leave that step out. It may be an artefact of relaxing a polar stack with no dipole correction."]}, "run_times": ["HSE06 bands of a free sheet in our DFT code, on 12×12 k-points (3 atoms): 24 s on 16 vCPUs (Intel Xeon).", "HSE06 bands of a free sheet with spin–orbit coupling in our DFT code, on 12×12 k-points (3 atoms): 322 s on 16 vCPUs (AMD EPYC).", "r²SCAN bands of a free sheet with spin–orbit coupling in our DFT code, on 24×24 k-points (3 atoms): 55 s on 16 vCPUs (Intel Xeon).", "single point in r²SCAN+rVV10, in our DFT code, 3 runs (9 to 33 atoms): 11 to 28 s each on 8 vCPUs (AMD EPYC)."]}